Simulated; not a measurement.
{"formula": "In2WO6", "space_group": "P2_12_12_1", "property": "spin–orbit splittings at the band edges", "method": {"name": "r²SCAN with spin–orbit coupling", "program": "dft", "known_error": "In our tests on 11 semiconductors with no atom heavier than tellurium, r²SCAN's split-off energies were typically 5% under the measured ones (in Carrier and Wei, arXiv:cond-mat/0403409), while its gaps are usually too narrow, and its spin splittings have had only one test against measurement (Sakano et al., arXiv:1205.3005)."}, "notes": ["The bands, and so the gap, were made self-consistent with spin–orbit coupling, with no atom moved.", "Coordinates of k are in the reciprocal axes of the conventional cell.", "The remaining notes are on the crystal's structure and ground state.", "In a wide-gap oxide of Ti, V, Nb, Ta, Mo or W, the gap in r²SCAN is typically 0 to 15% below the measured edge of absorption, by our tests."], "values": {"r²SCAN_gap_without_the_coupling_eV": 3.17, "r²SCAN_gap_with_the_coupling_eV": 3.1, "valence_top_at": "near k = (0.21, 0, 0)", "conduction_bottom_at": "near k = (0, 0.42, 0)", "valence_spin_splitting_meV": 8, "conduction_spin_splitting_meV": 27, "conduction_spin_splitting_coefficient_α_eV_Å": 0.22}, "structure": {"cell": {"a": 4.828, "b": 8.878, "c": 10.363}, "sites": [["In", "4a", -0.0041, 0.1851, 0.3491], ["In", "4a", 0.0015, 0.6425, 0.5953], ["W", "4a", 0.001, 0.5048, 0.873], ["O", "4a", 0.2216, 0.8436, 0.5556], ["O", "4a", 0.2212, 0.9917, 0.7809], ["O", "4a", 0.2121, 0.5196, 0.0308], ["O", "4a", 0.2293, 0.6432, 0.784], ["O", "4a", 0.2243, 0.1534, 0.5491], ["O", "4a", 0.2684, 0.6629, 0.3168]], "relaxed_in": "r²SCAN", "starting_structure": "a calculated one from the Materials Project"}, "ground_state": {"method": "r²SCAN", "program": "dft", "energy_above_hull_meV_per_atom": 15, "magnetic_order": "none"}, "notes_on_the_results": {"notes": ["Without the coupling, neither edge is a threefold level that lies clear of the other bands, so no split-off energy is given.", "Spins at the valence edge: the band's two branches lie 8.4 meV apart. The edge is a valley away from the k-points at which time reversal makes them meet, so it has no linear coefficient.", "Spins at the conduction edge: the band's two branches lie 27 meV apart. The edge lies 0.059 Å⁻¹ from the zone-boundary point k = (0, 0.5, 0), where time reversal makes them meet, and 3.7 meV lower than the band there. Near that point they part by 2αk, with a linear coefficient α of 0.22 eV Å along [0 1 0] and next to nothing across it. The spins keep mostly to one axis, along [0 1 0]. Their component along it makes up 100% of their squared length, with each direction of k weighted by its splitting squared. Rashba's pattern makes up 0% of the spins' squared length, with the same weights.", "The remaining notes are on the crystal's structure and ground state.", "The crystal lies 15 meV per atom above another structure of this formula, one built by analogy with a form of Fe₂WO₆, in space group Pbcn."]}, "run_times": {"this_property": ["r²SCAN+SOC single point with band energies (36 atoms, 24 k-points, with a search for the band edges over many further k-points): 3.5 min on 16 vCPUs (AMD EPYC)."]}}